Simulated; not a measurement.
{"formula": "NaGaO2", "space_group": "Pna2_1", "property": "spontaneous polarisation and its reversal", "method": {"name": "r²SCAN, by the Berry phase along a path from a relaxed non-polar structure, at 0 K", "program": "The DFT code, with our own scripts for that structure, the path, the branch and the barrier", "known_error": "In our tests on 22 ferroelectric phases, the polarisation at 0 K was typically 28% from the one measured at finite temperature and usually too high, by half or more in all five with barriers under 5 meV per atom. At worst it was 6.6 times the measured one in SrBi₂Ta₂O₉ and 3.5 times in Sn₂P₂S₆, or 1.9 and 2.3 times other published values, which we took up only after seeing those misses. No measurement tests the barrier or the field."}, "notes": ["The polarisation is the change from the reference, a non-polar structure halfway to the reversed crystal, on the one branch that the Berry phase follows over 7 points of a path from there to the crystal, which are interpolated and not relaxed. It is the charge that this route carries, and one that moves other atoms, or turns whole molecules, can give another size or the opposite sign.", "The reference was relaxed with its symmetry held, and is given with its own axes, origin and order of sites.", "The reference is the top of the path. Another route could be easier.", "The ideal field comes from the path's steepest slope of the energy against the polarisation, with the whole crystal turning over at once. Real crystals switch at far lower fields, by moving the walls between domains, if they don't break down first.", "Of six far references that were found, DFT was given only the two that a learned potential, PET-OMat, chose after relaxing each itself. No value here is the potential's.", "Beside a near reference, a far one is taken for the top of the polar well only where a firm path with a low barrier leads to it.", "The remaining notes are on the crystal's structure and ground state.", "The gap in r²SCAN is typically 20 to 30% too narrow, by our tests."], "caution": "Some of these results are doubtful; see the notes after them.", "values": {"spontaneous_polarisation_μC_per_cm2": 74.1, "switching_barrier_upper_bound_meV_per_atom": 83.7, "polar_well_depth_upper_bound_meV_per_atom": 83.7, "ideal_switching_field_upper_bound_MV_per_cm": 31.1, "its_components_along_the_axes_μC_per_cm2": {"c": 74.1}, "quanta_between_branches_μC_per_cm2": {"c": 40.4}, "shifts_along_the_polarisation_Å": {"Na": 0.54, "Ga": 0.62, "O1": -0.19, "O2": 0.19}, "reference_band_gap_eV": 3.3, "reference_energy_above_the_crystal_meV_per_atom": 83.7, "reference_structure": {"space_group": "Pnma", "cell": {"a": 5.18, "b": 4.266, "c": 8.194}, "sites": [["Na", "4c", 0.0165, 0.25, 0.1214], ["Ga", "4c", 0.4483, 0.25, 0.8731], ["O", "4c", 0.0188, 0.25, 0.4048], ["O", "4c", 0.0944, 0.25, 0.8333]]}}, "structure": {"cell": {"a": 5.516, "b": 7.189, "c": 5.284}, "sites": [["Na", "4a", 0.0673, 0.1225, 0], ["Ga", "4a", 0.0639, 0.6262, 0.0159], ["O", "4a", 0.0398, 0.5888, 0.3617], ["O", "4a", 0.1124, 0.1632, 0.4353]], "relaxed_in": "r²SCAN", "starting_structure": "a measured one from the Crystallography Open Database"}, "ground_state": {"method": "r²SCAN", "program": "dft", "energy_above_hull_meV_per_atom": 0, "magnetic_order": "none"}, "notes_on_the_results": {"notes": ["The shifts of the crystal's sites run from the reference to the crystal, and are measured from the mean of the O atoms. The largest shift in any direction is 0.71 Å, of Na.", "The path has a gap at every point that was calculated.", "Another reference, in space group I4_1/amd, lies 164 meV per atom above the crystal. Its unrelaxed path's barrier is 164 meV per atom. It gives the same polarisation.", "The search went on to far references, which take a large shear, or a shift of over 1.2 Å for some atom or 0.56 Å as a root mean square. Their paths' values are printed only for comparison, since a real crystal may well not switch by so long a route.", "A far one, in space group C222_1, lies 89.1 meV per atom above the crystal. Its unrelaxed path's barrier is 328 meV per atom, and it carries 26.9 μC/cm².", "A far one, in space group C222_1, lies 70.4 meV per atom above the crystal. Its unrelaxed path's barrier is 340 meV per atom, and it carries 47.1 μC/cm²."]}, "run_times": {"this_property": ["r²SCAN relaxation, 6 runs (16 atoms): from 10 s (48 k-points, 2 steps) to 37 s (48 k-points, 10 steps) on 4 vCPUs (AMD EPYC), summing to 2.4 min.", "r²SCAN single point, 5 runs: from 9 s (16 atoms, 216 k-points) to 25 s (16 atoms, 180 k-points) on 4 vCPUs (AMD EPYC), summing to 84 s.", "r²SCAN single point with band energies, 7 runs: from 7 s (8 atoms, 128 k-points, bands at 70 k-points) to 24 s (16 atoms, 48 k-points, bands at 67 k-points) on 4 vCPUs (AMD EPYC), summing to 79 s.", "r²SCAN single point with band energies, 2 runs (16 atoms, 48 k-points, bands at 76 k-points): 13 to 19 s each on 16 vCPUs (AMD EPYC).", "r²SCAN single point with Berry-phase polarisation, 35 runs (16 atoms): from 26 s (144 k-points) to 72 s (5×5×5 k-mesh) on 4 vCPUs (AMD EPYC), summing to 31 min.", "The learned potential PET-OMat, screening of polarisation-switching paths (16 atoms, 6 paths): 33 s on 4 vCPUs (Intel Xeon).", "Together these used 2.6 vCPU-hours."]}}